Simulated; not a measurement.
{"formula": "Mn2Mo3O8", "space_group": "P6_3mc", "property": "electric field gradients and quadrupole couplings", "method": {"name": "r²SCAN+U (U = 1.7 eV on Mn and 2.7 eV on Mo)", "program": "dft", "known_error": "In our tests on 74 crystals, none a known magnet or with a U, 83 quadrupole couplings lay typically 10% from the measured ones, but small ones can be far off, and in four salts with nearly degenerate d orbitals Fe's Mössbauer splittings were mostly 1.6 to 3 times too large."}, "notes": ["The gradients are for atoms at rest. Vzz is the tensor's principal value of largest size. A coupling is the size of eQVzz/h, for the isotope's tabulated quadrupole moment Q (Stone, IAEA, INDC(NDS)-0833, 2021). A site's number counts its element's sites in the structure's order.", "The gradients are those of the magnetic state, whose order, uneven filling of the orbitals or slight distortion can give a site a gradient or an asymmetry that the structure's symmetry forbids. Where it makes a site's atoms differ, the largest is given. An NQR line leaves out the hyperfine field of that order, which would split it.", "The remaining notes are on the crystal's structure and ground state.", "In our tests on oxides, the gap in r²SCAN with a U missed measured ones by 0.5 eV on average, and was about as often too wide as too narrow.", "r²SCAN+U can choose the wrong magnetic order, or give one to a crystal that really has none.", "A U works against bonds between atoms of Mo or W, and favours moments in their place: in our tests with r²SCAN, it removed the pairs of MoO₂'s measured structure, and took the real La₂Mo₂O₇ from 9 to 67 meV per atom above the hull. This crystal has such bonds, so its energy above the hull is probably too high."], "caution": "The crystal's structure or ground state is in some doubt; see the notes after the results.", "structure": {"cell": {"a": 5.798, "c": 10.303}, "sites": [["Mn", "2b", "1/3", "2/3", 0], ["Mn", "2b", "1/3", "2/3", 0.4381], ["Mo", "6c", 0.1453, 0.8547, 0.702], ["O", "2a", 0, 0, 0.0637], ["O", "2b", "1/3", "2/3", 0.8031], ["O", "6c", 0.1644, 0.8356, 0.3159], ["O", "6c", 0.4876, 0.5124, 0.5929]], "relaxed_in": "r²SCAN+U (U = 1.7 eV on Mn and 2.7 eV on Mo)", "starting_structure": "a measured one from the Crystallography Open Database"}, "values": {"sites": {"Mn1": {"Vzz_1e21_V_per_m2": -3.83, "asymmetry": 0.0, "Vzz_axis": "along c (towards a neighbouring O)", "isotope": "55Mn", "quadrupole_coupling_size_MHz": 30.5, "highest_NQR_line_MHz": 9.16}, "Mn2": {"Vzz_1e21_V_per_m2": -2.8, "asymmetry": 0.0, "Vzz_axis": "along c", "isotope": "55Mn", "quadrupole_coupling_size_MHz": 22.3, "highest_NQR_line_MHz": 6.69}, "Mo": {"Vzz_1e21_V_per_m2": -7.56, "asymmetry": 0.37, "isotope": "95Mo", "quadrupole_coupling_size_MHz": 4.02, "highest_NQR_line_MHz": 1.18}, "O1": {"Vzz_1e21_V_per_m2": -2.12, "asymmetry": 0.0, "isotope": "17O", "quadrupole_coupling_size_MHz": 1.31, "highest_NQR_line_MHz": 0.393}, "O2": {"Vzz_1e21_V_per_m2": -0.158, "asymmetry": 0.0, "isotope": "17O", "quadrupole_coupling_size_MHz": 0.098, "highest_NQR_line_MHz": 0.029}, "O3": {"Vzz_1e21_V_per_m2": 2.05, "asymmetry": 0.72, "isotope": "17O", "quadrupole_coupling_size_MHz": 1.27, "highest_NQR_line_MHz": 0.352}, "O4": {"Vzz_1e21_V_per_m2": -1.72, "asymmetry": 0.33, "isotope": "17O", "quadrupole_coupling_size_MHz": 1.06, "highest_NQR_line_MHz": 0.313}}}, "ground_state": {"method": "r²SCAN+U", "program": "dft", "energy_above_hull_meV_per_atom": 72, "magnetic_order": "antiferromagnetic"}, "notes_on_the_results": {"notes": ["By Löwdin's projections, Mn1's d orbitals hold 5.23 electrons, and dxy + dx²−y² − (dxz + dyz)/2 − dz² is −0.02, with z along the axis of Vzz; Mn2's d orbitals hold 5.21 electrons, and dxy + dx²−y² − (dxz + dyz)/2 − dz² is −0.02, with z along the axis of Vzz. These counts move charge from anions to cations, so they compare only between sites with like neighbours, and to about 0.03 electron. A positive imbalance makes Vzz more positive, but uneven p orbitals, which aren't counted, often outweigh it.", "The remaining notes are on the crystal's structure and ground state.", "Started from a learned potential's guess instead, DFT relaxes the crystal into another form, with space group P6_3mc and 12.45 Å³ per atom, which is 16 meV per atom lower, and which the energy above the hull doesn't count."]}, "run_times": {"this_property": ["r²SCAN+U single point with electric field gradients (26 atoms, 192 k-points, spin-polarised): 42 s on 16 vCPUs (AMD EPYC).", "r²SCAN+U single point (26 atoms, 192 k-points, spin-polarised): 47 s on 16 vCPUs (AMD EPYC).", "Together these used 24 vCPU-minutes."]}}